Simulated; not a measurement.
{"formula": "NiRhPd", "space_group": "Pmm2", "property": "plasma frequency and Fermi velocity", "method": {"name": "r²SCAN", "program": "The DFT code and BoltzTraP2 26.3.1", "known_error": "In our tests on 28 metals, its plasma frequencies missed the measured ones by 13% in the median and were mostly too high, most of all in the magnets Fe and FeSn, at 1.7 and 2.6 times the measured."}, "notes": ["BoltzTraP2 interpolated the bands from 2808 irreducible k-points. The sums over the Fermi surface are at 300 K, without spin–orbit coupling. The plasma frequency is Drude's, unscreened. All electrons are taken to have one mean free path λ, which isn't calculated. Correlations that make electrons heavier are left out.", "These are the figures of the magnetic order that is given, and can change much with that order.", "The remaining notes are on the crystal's structure and ground state.", "r²SCAN can give a metal moments that are too large, or that the real one lacks, and can choose the wrong order."], "caution": "The crystal's structure or ground state is in some doubt; see the notes after the results.", "values": {"plasma_frequency_eV": 4.99, "rms_fermi_velocity_1e5_m_per_s": 3.32, "resistivity_times_mean_free_path_1e-16_ohm_m2": 7.62, "lowest_plasma_frequency_eV": 4.42, "highest_plasma_frequency_eV": 5.64, "resistivity_times_mean_free_path_along_best_axis_1e-16_ohm_m2": 5.67, "resistivity_times_mean_free_path_along_worst_axis_1e-16_ohm_m2": 10.9, "spin_polarisation_of_current_percent": 10}, "structure": {"cell": {"a": 2.683, "b": 3.717, "c": 8.007}, "sites": [["Ni", "1a", 0, 0, 0], ["Ni", "1d", 0.5, 0.5, 0.1566], ["Rh", "1a", 0, 0, 0.3081], ["Rh", "1d", 0.5, 0.5, 0.475], ["Pd", "1a", 0, 0, 0.6584], ["Pd", "1d", 0.5, 0.5, 0.8425]], "relaxed_in": "r²SCAN", "starting_structure": "a calculated one from the Alexandria database"}, "ground_state": {"method": "r²SCAN", "program": "dft", "energy_above_hull_meV_per_atom": 62, "magnetic_order": "ferromagnetic"}, "notes_on_the_results": {"notes": ["The plasma frequency is 5.64 eV along a, 4.84 along b and 4.42 along c, with a root mean square of 4.99.", "The resistivity times λ is 5.67 × 10⁻¹⁶ Ω m² along a, 7.99 along b and 10.9 along c, with a harmonic mean of 7.62.", "The mean plasma frequency is 3.70 eV for the majority spin and 3.35 eV for the minority spin, which add in squares. In these sums the two spins have 0.47 and 0.69 states per eV and atom, with root-mean-square velocities of 3.86 and 2.89 × 10⁵ m/s. With one relaxation time, the current's spin polarisation is 10%, in favour of the majority spin.", "The remaining notes are on the crystal's structure and ground state.", "The ground state leaves out spin–orbit coupling, which is strong on Rh, and can change or remove the moments, and with them the order and any gap."]}, "run_times": {"this_property": ["r²SCAN single point with band energies, 12 runs (6 atoms, 1,120 k-points, spin-polarised): from 34 s (bands at 541 k-points) to 83 s (bands at 416 k-points) on 16 vCPUs (Intel Xeon), summing to 12 min.", "BoltzTraP2, band interpolation and Boltzmann transport, 4 runs (6 atoms): from 28 s (21 bands, 416 irreducible k-points) to 1.7 min (21 bands, 2,808 irreducible k-points) on 4 vCPUs (Intel Xeon), summing to 3.4 min.", "Together these used 3.3 vCPU-hours."]}}